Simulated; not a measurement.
{"formula": "Ho3ONSe2", "space_group": "C2/m", "property": "band gap", "method": {"name": "HSE06, without phonons or spin–orbit coupling", "program": "our DFT code", "known_error": "In our tests on six semiconductors with 4f electrons in the core, HSE06's gap was narrower than the measured one, mostly an edge of absorption, by 0.35 eV on average and by up to 0.6."}, "notes": ["Real 4f levels can lie within the gap, and absorb light below it.", "Coordinates of k are in the reciprocal axes of the conventional cell.", "The remaining notes are on the crystal's structure and ground state.", "Ho is calculated as trivalent, with its 4f electrons held in the core, so their moment and levels are left out. Its PAW file is pslibrary's, regenerated with an added f projector that was set by agreement with VASP."], "structure": {"cell": {"a": 15.401, "b": 3.865, "c": 9.653, "beta": 98.37}, "sites": [["Ho", "4i", 0.0486, 0, 0.2571], ["Ho", "4i", 0.1932, 0, 0.6754], ["Ho", "4i", 0.3935, 0, 0.0567], ["O", "4i", 0.4619, 0, 0.8631], ["N", "4i", 0.0942, 0, 0.8105], ["Se", "4i", 0.2148, 0, 0.1494], ["Se", "4i", 0.3697, 0, 0.5299]], "relaxed_in": "r²SCAN", "starting_structure": "a calculated one, made by putting other elements into a structure from the Materials Project or the Crystallography Open Database and relaxing it with the learned potential PET-OMat"}, "values": {"band_gap_eV": 2.99, "gap_type": "direct", "valence_top_at": "zone-boundary point k = (1, 0, 0)", "conduction_bottom_at": "zone-boundary point k = (1, 0, 0)", "least_direct_gap_eV": 2.99}, "ground_state": {"method": "r²SCAN", "program": "our DFT code", "energy_above_hull_meV_per_atom": 2, "band_gap_eV": 2.51, "magnetic_order_without_4f_moments": "none"}, "run_times": {"this_property": ["Our DFT code, HSE06 single point with band energies (14 atoms, 36 k-points, bands at 4 k-points): 2.7 min on 16 vCPUs (Intel Xeon 6975P-C)."]}}